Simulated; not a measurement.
{"title": "First ligand exchange, on hydroxylated α-Al₂O₃(0001), with 15.3 bridging OH per nm²: GeBr₄ binds at O–H and loses Br as HBr", "sort": "first ligand exchange", "process": "Steps of this sort occur in a precursor's half-cycle of atomic layer deposition. These molecules and this surface are one of many combinations that were calculated for comparison, and need not be a working process.", "equation": "O–H* + GeBr₄ → O–GeBr₃* + HBr", "notation": "A star marks what is bound to the surface.", "surface": "hydroxylated α-Al₂O₃(0001), with 15.3 bridging OH per nm²", "molecules": ["GeBr₄, germanium tetrabromide", "HBr, hydrogen bromide"], "series": [{"series": "on several surfaces: GeBr₄ binds at X–H and loses Br as HBr", "what_changes": "the surface", "here": "hydroxylated α-Al₂O₃(0001), with 15.3 bridging OH per nm²"}, {"series": "on hydroxylated α-Al₂O₃(0001), with 15.3 bridging OH per nm²: MBr₄ binds at O–H and loses Br as HBr", "what_changes": "the central atom M", "here": "Ge"}, {"series": "on hydroxylated α-Al₂O₃(0001), with 15.3 bridging OH per nm²: GeL₄ binds at O–H and loses L as HL", "what_changes": "the ligand L", "here": "Br"}], "method": {"slab": "The slab was cut from the bulk crystal, with 4 Al–O₃–Al layers, of which the lowest is held. Each outer Al was replaced by three H. Its back is bare and relaxed. The cell has r²SCAN+rVV10's own lattice constants. For this record DFT relaxed all but the 35 held atoms of the slab's 154 (Al₄₉H₂₁O₈₄), in a periodic cell of 12.58 by 12.58 Å at 120° (1.37 nm²) that is 25 Å high. Any DFT that went into making the slab beforehand, as for its lattice constants, was done in our DFT code, another plane-wave PAW code.", "dft": "Plane-wave PAW DFT in VASP 6.6.1, with a cutoff of 500 eV, the Γ point alone, Gaussian smearing of 0.01 eV and a dipole correction. Each gas is one molecule in a box, at the same cutoff. The PAW datasets are VASP's Al, Br_GW, Ge_d, H_GW and O_GW_new, whose projectors are applied in real space on slabs. Structures were converged on r²SCAN+rVV10's own forces, to 0.03 eV/Å unless a doubt says otherwise, by our optimiser, in which a learned potential only chooses the next point, or for some of this step's minima by a preconditioned L-BFGS on DFT's forces alone. Each energy is then a single point from a fresh start, with its total moment held at a whole number. Where a closed shell on a slab had orbitals that polarise easily, or a narrow gap, a start with opposed moments was tried too, and a triplet if that won, if the gap was narrow or, in r²SCAN+rVV10, if one atom had filled and empty levels close together. A molecule with a small gap was tried at other total moments. Other methods began from r²SCAN+rVV10's moments, and on a slab kept an open shell's total. The lowest state is given, and that search can miss a lower one. The values in HSE06-D3(BJ), rev-vdW-DF2 and RPBE are such single points on r²SCAN+rVV10's structures, and not those methods' own minima or saddles. RPBE has no dispersion term, so can put a state that dispersion binds, as it does a large adsorbed molecule, far too high. Short launches in RPBE start each run, seed its spins, and print the charges of r²SCAN+rVV10's orbitals, which they then hold still. Their energies and forces, of which VASP can warn, aren't used.", "search": "Paths were searched with the potential PET-MAD (PET-MAD-S 1.6, learned from r²SCAN without spin), with D3(BJ) added. From 18 choices of reacting atoms it relaxed 256 poses with the bonds half made, tried to climb from 40 of them to saddles, and drove the bonds from 20 other starts, and found 25 paths, repeats included. The choices were of these sorts: at an OH bonded to two Al, with that group's own hydrogen; at an OH bonded to two Al, with the proton of a neighbour, an OH bonded to two Al. A second learned potential made 146 further searches for saddles and relaxed 200 poses of the adsorbed gas. 6 of the lowest paths were then tried in DFT. Each saddle has a negative curvature in DFT, and was followed down on both sides. A lower path, or another reaction altogether, may exist. Any barrier between the gas and the path's start wasn't searched for in DFT. For the product, DFT also began from a like step's form, with this step's elements put in and relaxed on a learned potential.", "zero_point_terms": "They are harmonic, from the vibrations of 13 atoms at and around the reacting bonds, with all the others held. Each is for r²SCAN+rVV10's own states, and needn't suit a method whose value is between others. DFT's are from central differences of 0.03 Å, which soften the turning of an X–H, so that a free H₂'s or HF's reads up to about 200i cm⁻¹. "}, "known_errors": ["This sort of step missed our check against measurements. Against 4 measured apparent activation energies, of silanes with silica's OH and of water with Al–CH₃, with zero-point terms added, r²SCAN+rVV10 was off by 0.27 eV on average (31% of their mean size), and too low in 2. On the same structures the error was 0.26 eV (30%) in HSE06-D3(BJ), 0.28 eV (33%) in rev-vdW-DF2, 0.48 eV (56%) in RPBE. Of 5 differences over 0.3 eV between those cases, r²SCAN+rVV10 had the right sign in 3, and was off by 0.45 eV (55%) on average. One reference was measured in supercritical CO₂, and one is our slope through two measured rates. No barrier of a metal precursor, or on a nitride, was checked. As a rough test of energies, one molecule's ligand exchanges in r²SCAN+rVV10 released this share of a whole cycle's measured heat, which includes the film's condensation: 72% for Al₂O₃. These checks, and any counts of repeated searches, are from calculations in our DFT code, another code. On our DFT code's structures for 81 cases, VASP's barriers and energies differed from that code's by a mean 0.016 eV in r²SCAN+rVV10 (1.4% of their mean size), by 0.009 eV or less in HSE06-D3(BJ) and RPBE (under 1%), and by 0.031 eV in rev-vdW-DF2 (3%). In the 38 quickest of 64 cases that were repeated whole, r²SCAN+rVV10's values differed by a median 0.013 eV (1%). But three of those searches ended with another path or site, and had values up to fourfold, or 1.5 eV, apart.", "In 97 random steps of this kind, searched with one potential, a second search with twice the tries found a path more than 0.1 eV lower, or one with no barrier, in 16, where barriers averaged 0.9 eV. Three slower ones hadn't ended, and neither search can find a mechanism that wasn't among its routes.", "In our DFT code, a finer k-mesh moved barriers and reaction energies by under 0.01 eV on average (under 1%), and by 0.17 eV at most.", "Energies are electronic ones, extrapolated to no smearing, with no zero-point, thermal or entropy terms and no spin–orbit coupling. They hold for this slab and coverage, and the slab's size wasn't varied for this case."], "doubts": ["Some of these results are doubtful; see the notes after them."], "reacting_bonds": {"site_and_mechanism": "at an OH bonded to two Al, with the proton of a neighbour, an OH bonded to two Al", "bonds_to_form": ["H144–Br157", "Ge155–O128"], "bonds_to_break": ["O124–H144", "Ge155–Br157"], "pairs_that_the_search_drew_together": ["H151–O124"], "bonds_free_to_break_or_stay": ["O128–H151"]}, "outcome": "Two saddles were found on the path. After that the atoms had to be dragged into the product's bonding, and fell out of it when they were let go, so the path's end is no minimum. The path's largest rise is from the adsorbed complex to the products apart.", "values": [{"quantity": "barrier, for a part of the step", "definition": "The energy of saddle 1 less that of the adsorbed complex. It's the path's largest rise from a minimum to a later saddle. The path itself starts 0.39 eV above the latter, and no barrier between those two was calculated.", "eV": {"r²SCAN+rVV10": 0.74, "HSE06-D3(BJ)": 0.7, "rev-vdW-DF2": 0.63, "RPBE": 1.41}, "agreement": "The slab's 3 methods with dispersion span 0.11 eV, or 15% of r²SCAN+rVV10's value.", "zero_point_term_to_add_eV": {"r²SCAN+rVV10": -0.14}}, {"quantity": "saddle's energy from the gas, for a part of the step", "definition": "The energy of saddle 1 less that of the reactants apart. It's negative where the saddle lies below the gas's level.", "eV": {"r²SCAN+rVV10": 0.19, "HSE06-D3(BJ)": -0.05, "rev-vdW-DF2": 0.11, "RPBE": 1.63}, "agreement": "The slab's 3 methods with dispersion disagree on the sign, and span 0.24 eV, or 126% of r²SCAN+rVV10's value. RPBE, without dispersion, has the same sign as r²SCAN+rVV10.", "zero_point_term_to_add_eV": {"r²SCAN+rVV10": -0.13}}, {"quantity": "largest rise", "definition": "Each method's own largest rise from one state to a later one, between the reactants and the products, among the states that it calculated. In r²SCAN+rVV10 it's from the adsorbed complex to the products apart.", "eV": {"r²SCAN+rVV10": 0.88, "HSE06-D3(BJ)": 0.87, "rev-vdW-DF2": 0.88, "RPBE": 1.63}, "agreement": "The slab's 3 methods with dispersion span 0.01 eV, or 1% of r²SCAN+rVV10's value.", "zero_point_term_to_add_eV": {"r²SCAN+rVV10": -0.16}}, {"quantity": "adsorption energy", "definition": "The energy of the adsorbed complex less that of the reactants apart. It's negative where the gas binds, before it reacts. Places near the reacting sites were searched, and DFT also began from the lowest pose of a separate search over the whole face.", "eV": {"r²SCAN+rVV10": -0.55, "HSE06-D3(BJ)": -0.75, "rev-vdW-DF2": -0.52, "RPBE": 0.22}, "agreement": "The slab's 3 methods with dispersion agree on the sign, and span 0.23 eV, or 42% of r²SCAN+rVV10's value. RPBE, without dispersion, has the opposite sign to r²SCAN+rVV10.", "zero_point_term_to_add_eV": {"r²SCAN+rVV10": 0.01}}, {"quantity": "reaction energy", "definition": "The energy of the products apart less that of the reactants apart. It's negative where the step releases energy. The surface after was relaxed from this path's end, and may not be in its lowest form.", "eV": {"r²SCAN+rVV10": 0.32, "HSE06-D3(BJ)": 0.12, "rev-vdW-DF2": 0.36, "RPBE": 1.25}, "agreement": "The slab's 3 methods with dispersion agree on the sign, and span 0.24 eV, or 75% of r²SCAN+rVV10's value. RPBE, without dispersion, has the same sign as r²SCAN+rVV10.", "zero_point_term_to_add_eV": {"r²SCAN+rVV10": -0.15}}, {"quantity": "reaction energy to the lowest product found", "definition": "The same equation's energy, to the lowest product found, which DFT relaxed from a form that this or a like step had reached. This case's series take this value. Its route or site, before it relaxed: with the Ge on three O, two of which keep their H. In it O114 is bonded to H135, Al110, Al100 and Ge155; O121 is bonded to Ge155, Al107 and Al100; O128 is bonded to H151, Al109, Al100 and Ge155; Ge155 is bonded to O121, O128, O114, Br157, Br159 and Br158.", "eV": {"r²SCAN+rVV10": -0.2, "HSE06-D3(BJ)": -0.39, "rev-vdW-DF2": -0.16, "RPBE": 1.02}, "agreement": "The slab's 3 methods with dispersion agree on the sign, and span 0.23 eV, or 115% of r²SCAN+rVV10's value. RPBE, without dispersion, has the opposite sign to r²SCAN+rVV10."}], "notes": ["Where two minima follow each other on the path, the saddle between them wasn't located. They can differ in conformation or in bonding.", "No rate is given, since the barrier or the vibrations that were calculated don't support one.", "HSE06-D3(BJ)'s exact exchange is on VASP's coarser grid (PRECFOCK = Fast). "], "states": {"about": "All of these are r²SCAN+rVV10's, unless a key names another method. An atom's number is its place in the cell, and a bonded neighbour is any atom within about 1.3 times the sum of the covalent radii, which at a saddle can be a mere contact. Energies count from the surface before the step, with any arriving gas far away. An imaginary wavenumber is from DFT's curvature along a direction that the optimiser's model gave, so its size is roughly a lower limit. Stiff vibrations are the harmonic ones above 1300 cm⁻¹, of the atoms around the reacting bonds alone. A slab's gap and edges are those of the whole thin slab at its k-points, surface states and underside included, so they aren't the material's own. Where a molecule has no bound empty level, its LUMO is a state of its box. The dipole is the whole cell's, and is positive where its positive end is on top. Bader's charges are from VASP's smooth valence density, in basins that critic2 found, and in tests lay up to 0.23 e from those of our DFT code (about 6% of Si's, and 10% of H's). ", "in_order": [{"state": "the surface before the step", "is": "a minimum", "lengths_Å": {"O124–H144": 0.96, "H151–O124": 2.08, "O128–H151": 0.97}, "stiff_vibrations_per_cm": [3584, 3870], "bonded_neighbours_Å": {"O124": "H144 0.96, Al110 1.82, Al103 1.93", "O128": "H151 0.97, Al109 1.82, Al100 1.92", "H144": "O124 0.96", "H151": "O128 0.97"}, "bader_charges_e": {"O124": -1.47, "O128": -1.53, "H144": 0.63, "H151": 0.68}, "gap_eV": {"r²SCAN+rVV10": 4.97, "HSE06-D3(BJ)": 5.66}, "band_edges_from_the_vacuum_eV": {"r²SCAN+rVV10": {"highest_filled": -5.57, "lowest_empty": -0.6}, "HSE06-D3(BJ)": {"highest_filled": -6.32, "lowest_empty": -0.67}}, "dipole_e_Å": 0.85}, {"state": "the arriving gas", "is": "a molecule of GeBr₄", "lengths_Å": {"Ge155–Br157": 2.28}, "bonded_neighbours_Å": {"Ge155": "Br158 2.28, Br159 2.28, Br156 2.28, Br157 2.28", "Br157": "Ge155 2.28"}, "bader_charges_e": {"Ge155": 1.51, "Br157": -0.38}, "homo_lumo_gap_eV": {"r²SCAN+rVV10": 3.99, "HSE06-D3(BJ)": 4.88}}, {"state": "the adsorbed complex", "is": "a minimum off the path, the lowest that was found with the gas whole, which may lie at another site", "energy_eV": -0.55, "lengths_Å": {"Ge155–Br157": 2.27, "Br158–H141": 2.65, "Br159–H134": 2.74}, "stiff_vibrations_per_cm": [3577, 3862], "bonded_neighbours_Å": {"H134": "O113 0.96", "H141": "O121 0.96", "Ge155": "Br157 2.27, Br156 2.28, Br159 2.29, Br158 2.29", "Br157": "Ge155 2.27", "Br158": "Ge155 2.29", "Br159": "Ge155 2.29"}, "bader_charges_e": {"H134": 0.61, "H141": 0.64, "Ge155": 1.51, "Br157": -0.35, "Br158": -0.37, "Br159": -0.37, "sum over the atoms from the gas": 0.03}, "gap_eV": {"r²SCAN+rVV10": 1.63, "HSE06-D3(BJ)": 2.75}, "dipole_e_Å": 0.87}, {"state": "the path's start", "is": "a minimum", "energy_eV": -0.17, "lengths_Å": {"H144–Br157": 2.59, "Ge155–O128": 1.86, "O124–H144": 0.96, "Ge155–Br157": 2.46, "H151–O124": 2.29, "O128–H151": 1.01}, "other_bonds_since_the_reactants": "Al100–O128 parted"}, {"state": "saddle 1", "is": "a saddle", "energy_eV": 0.19, "lengths_Å": {"H144–Br157": 2.49, "Ge155–O128": 1.83, "O124–H144": 0.97, "Ge155–Br157": 2.5, "H151–O124": 1.25, "O128–H151": 1.27}, "angles_deg": {"O124–H144–Br157": 128, "Ge155–Br157–H144": 80, "Br157–Ge155–O128": 100, "H151–O128–Ge155": 106}, "imaginary_wavenumber_per_cm": 1012, "stiff_vibrations_per_cm": [1681, 3630], "bonded_neighbours_Å": {"O124": "H144 0.97, H151 1.25, Al110 1.89, Al103 2.16", "O128": "Ge155 1.83, Al109 2.03", "H144": "O124 0.97", "H151": "O124 1.25", "Ge155": "O128 1.83, Br156 2.42, Br158 2.43, Br159 2.47, Br157 2.50", "Br157": "Ge155 2.50"}, "bader_charges_e": {"O124": -1.43, "O128": -1.34, "H144": 0.66, "H151": 0.65, "Ge155": 1.68, "Br157": -0.5}, "gap_eV": {"r²SCAN+rVV10": 2.32, "HSE06-D3(BJ)": 3.18}, "dipole_e_Å": -0.28, "other_bonds_since_the_reactants": "Al100–O128 parted"}, {"state": "intermediate 1", "is": "a minimum", "energy_eV": -0.17, "lengths_Å": {"H144–Br157": 2.18, "Ge155–O128": 1.76, "O124–H144": 0.99, "Ge155–Br157": 2.58, "H151–O124": 1.02, "O128–H151": 2.34}, "other_bonds_since_the_reactants": "Al100–O128 parted"}, {"state": "saddle 2", "is": "a saddle", "energy_eV": -0.1, "lengths_Å": {"H144–Br157": 1.98, "Ge155–O128": 1.74, "O124–H144": 1.03, "Ge155–Br157": 3.1, "H151–O124": 1.0, "O128–H151": 2.31}, "angles_deg": {"O124–H144–Br157": 156, "Ge155–Br157–H144": 81, "Br157–Ge155–O128": 95, "H151–O128–Ge155": 104}, "stiff_vibrations_per_cm": [1630, 2577, 3073], "bonded_neighbours_Å": {"O124": "H151 1.00, H144 1.03, Al110 1.93, Al103 2.06", "O128": "Ge155 1.74, Al109 1.89, Al100 2.37", "H144": "O124 1.03", "H151": "O124 1.00", "Ge155": "O128 1.74, Br158 2.34, Br156 2.35, Br159 2.42", "Br157": "none"}, "bader_charges_e": {"O124": -1.47, "O128": -1.36, "H144": 0.64, "H151": 0.71, "Ge155": 1.73, "Br157": -0.65}, "gap_eV": {"r²SCAN+rVV10": 2.25, "HSE06-D3(BJ)": 3.08}, "dipole_e_Å": -0.32, "other_bonds_since_the_reactants": "Al100–O128 parted"}, {"state": "intermediate 2", "is": "a minimum", "energy_eV": -0.45, "lengths_Å": {"H144–Br157": 1.94, "Ge155–O128": 1.73, "O124–H144": 1.07, "Ge155–Br157": 4.52, "H151–O124": 1.0, "O128–H151": 2.34}}, {"state": "the path's end", "is": "no minimum, but the point to which the atoms were dragged", "energy_eV": 0.13, "lengths_Å": {"H144–Br157": 1.43, "Ge155–O128": 1.72, "O124–H144": 2.85, "Ge155–Br157": 4.78, "H151–O124": 0.97, "O128–H151": 2.33}}, {"state": "the surface after the step", "is": "a minimum", "lengths_Å": {"Ge155–O128": 1.72, "H151–O124": 0.97, "O128–H151": 2.29}, "stiff_vibrations_per_cm": [3651], "bonded_neighbours_Å": {"O124": "H151 0.97, Al110 1.81, Al103 1.89", "O128": "Ge155 1.72, Al109 1.89, Al100 2.22", "H151": "O124 0.97", "Ge155": "O128 1.72, Br158 2.30, Br159 2.32, Br156 2.32"}, "bader_charges_e": {"O124": -1.52, "O128": -1.34, "H151": 0.67, "Ge155": 1.76}, "gap_eV": {"r²SCAN+rVV10": 2.79, "HSE06-D3(BJ)": 3.93}, "band_edges_from_the_vacuum_eV": {"r²SCAN+rVV10": {"highest_filled": -6.1, "lowest_empty": -3.3}, "HSE06-D3(BJ)": {"highest_filled": -6.86, "lowest_empty": -2.93}}, "dipole_e_Å": 0.45}, {"state": "the leaving gas", "is": "a molecule of HBr", "lengths_Å": {"H144–Br157": 1.42}, "stiff_vibrations_per_cm": [2649], "bonded_neighbours_Å": {"H144": "Br157 1.42", "Br157": "H144 1.42"}, "bader_charges_e": {"H144": 0.13, "Br157": -0.13}, "homo_lumo_gap_eV": {"r²SCAN+rVV10": 6.78, "HSE06-D3(BJ)": 7.31}}]}, "structures": {"about": "Positions in Å of the reacting groups and the atoms that hold them, with the vacuum along +z. The slab is periodic in its plane, so two bonded atoms may be printed a cell apart. The minima and saddles are r²SCAN+rVV10's.", "the path's start": "Al100 1.69 5.23 11.26; Al103 5.40 8.30 11.40; Al109 3.62 3.07 11.74; Al110 2.71 7.78 11.72; O124 4.25 7.32 12.53; O128 3.51 4.53 13.17; H144 4.35 7.47 13.47; H151 4.34 5.06 12.94; Ge155 3.47 4.43 15.03; Br156 5.71 4.91 15.79; Br157 2.93 6.77 15.52; Br158 1.20 3.90 15.64; Br159 3.99 2.06 15.48", "saddle 1": "Al100 1.67 5.22 11.29; Al103 5.44 8.28 11.34; Al109 3.62 3.17 11.77; Al110 2.66 7.78 11.69; O124 4.16 7.09 12.61; O128 3.42 4.74 13.05; H144 4.24 7.41 13.53; H151 3.92 5.87 12.78; Ge155 3.39 4.61 14.87; Br156 5.57 5.22 15.70; Br157 2.73 6.96 15.46; Br158 1.15 4.02 15.62; Br159 4.00 2.29 15.45", "saddle 2": "Al100 1.71 5.19 11.37; Al103 5.45 8.33 11.33; Al109 3.58 3.11 11.79; Al110 2.66 7.77 11.66; O124 4.26 7.23 12.60; O128 3.24 4.49 13.03; H144 4.09 7.43 13.60; H151 4.62 6.29 12.57; Ge155 3.32 4.33 14.76; Br156 5.39 4.87 15.72; Br157 3.11 7.38 15.32; Br158 1.23 4.53 15.79; Br159 3.58 2.02 15.44", "the surface after the step": "Al100 1.73 5.20 11.36; Al103 5.40 8.30 11.40; Al109 3.60 3.10 11.74; Al110 2.72 7.78 11.72; O124 4.25 7.37 12.58; O128 3.22 4.56 12.88; H151 4.51 6.44 12.65; Ge155 3.23 4.52 14.59; Br156 5.22 3.87 15.59; Br158 2.77 6.55 15.57; Br159 1.66 3.09 15.55"}, "notes_on_the_results": {"doubts": ["Another proposed path, which might be lower, came to nothing in DFT. It reacted in another way first.", "This path's product lies 0.5 eV above the lowest that was found in r²SCAN+rVV10, so the rise to it is this path's alone, and the step's may be far lower."]}, "run_times": ["search for the step's paths with the learned potential PET-MAD and D3(BJ) (159 atoms): 15,183 s on 16 vCPUs (AMD EPYC).", "first guesses at the step's saddles with the learned potential PET-MAD and D3(BJ) (159 atoms): 648 s on 16 vCPUs (AMD EPYC).", "searches for saddles and their ends with a learned potential, and not DFT, 3 runs (159 atoms): 18 to 419 s each on one shared H100.", "turning groups about their bonds, with no energies: 4 s on 4 vCPUs (AMD EPYC).", "relaxations with a learned potential, and not DFT, 2 runs (157 to 159 atoms): 25 to 40 s each on one shared H100.", "checks of the proposed structures with the learned potential PET-MAD and D3(BJ), 2 runs (159 atoms): 37 to 629 s each on 8 vCPUs (AMD EPYC, Intel Xeon).", "r²SCAN+rVV10 relaxation in VASP, with the learned potential PET-MAD choosing the steps, 11 runs (154 to 159 atoms): 411 to 1,780 s each on 32 vCPUs (AMD EPYC, Intel Xeon).", "r²SCAN+rVV10 single point in VASP, after a rough start in RPBE, 18 runs (154 to 159 atoms): 247 to 1,647 s each on 32 vCPUs (AMD EPYC, Intel Xeon).", "r²SCAN+rVV10 relaxation of a molecule in VASP, with the learned potential PET-MAD choosing the steps, 2 runs (2 to 5 atoms): 104 to 321 s each on 8 vCPUs (AMD EPYC).", "r²SCAN+rVV10 single point of a molecule in VASP, after a rough start in RPBE, 2 runs (2 to 5 atoms): 183 to 1,562 s each on 8 vCPUs (AMD EPYC).", "r²SCAN+rVV10 search for saddles and their ends in VASP, with the learned potential PET-MAD choosing the steps, 3 runs (159 atoms): 2,895 to 21,098 s each on 32 vCPUs (AMD EPYC, Intel Xeon).", "search for the lowest product with the learned potential PET-MAD and D3(BJ) (159 atoms): 581 s on 16 vCPUs (AMD EPYC).", "relaxations with the learned potential PET-MAD and D3(BJ) (157 atoms): 310 s on 16 vCPUs (AMD EPYC).", "r²SCAN+rVV10 relaxation in VASP, by a preconditioned L-BFGS (157 atoms): 1,055 s on 32 vCPUs (AMD EPYC).", "rev-vdW-DF2 single point in VASP, after a rough start in RPBE, 6 runs (154 to 159 atoms): 278 to 743 s each on 16 vCPUs (AMD EPYC, Intel Xeon).", "RPBE single point in VASP, after a rough start in RPBE, 6 runs (154 to 159 atoms): 201 to 605 s each on 16 vCPUs (AMD EPYC, Intel Xeon).", "HSE06-D3(BJ) single point in VASP, after a rough start in RPBE, 6 runs (154 to 159 atoms): 709 to 7,476 s each on 32 vCPUs (AMD EPYC, Intel Xeon).", "rev-vdW-DF2 single point of a molecule in VASP, after a rough start in RPBE, 2 runs (2 to 5 atoms): 32 to 1,818 s each on 8 vCPUs (AMD EPYC, Intel Xeon).", "RPBE single point of a molecule in VASP, after a rough start in RPBE, 2 runs (2 to 5 atoms): 16 to 964 s each on 8 vCPUs (AMD EPYC, Intel Xeon).", "HSE06-D3(BJ) single point of a molecule in VASP, after a rough start in RPBE, 2 runs (2 to 5 atoms): 24 to 68 s each on 8 vCPUs (AMD EPYC).", "r²SCAN+rVV10 force constants by finite differences in VASP, 5 runs (154 to 159 atoms): 4,829 to 10,385 s each on 32 vCPUs (AMD EPYC).", "r²SCAN+rVV10 force constants by finite differences in VASP, 2 runs (2 to 5 atoms): 257 to 1,721 s each on 8 vCPUs (AMD EPYC)."]}